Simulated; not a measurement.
{"formula": "Fe2CuGa", "space_group": "P4/mmm", "property": "optical response and colour of a metal", "method": {"name": "r²SCAN", "program": "dft", "known_error": "In our tests on 21 metals, its reflectance near 633 nm missed the measured one by 4 percentage points in the median, but by 19 to 28 in copper, TiN and AuAl₂, and in an earlier test by 38 in VN."}, "notes": ["The spectrum is that of independent particles, without local fields or spin–orbit coupling. The free electrons' damping isn't calculated, but taken as 0.1 eV. The transitions between bands are smeared by 0.1 eV, and their lifetimes, which would smooth peaks and dips, are left out.", "A reflectance is a flat surface's at normal incidence, and the colour is that of its mirror reflection in daylight. They and ε are means over polarisations. The film is free-standing and has that mean ε, and the sunlight is AM1.5G. The sphere is far smaller than the wavelength, and a value for a range is a mean over photon energy.", "r²SCAN puts the filled d bands of Cu too high, so any transitions from them begin too low, in a true metal by some tenths of an eV. These are the figures of the magnetic order that is given, and can change much with that order. The plasma energy and colour can be far off if the moments are false.", "The lowest plasmon is taken as the first energy at which ε₁ rises through zero with an ε₂ under 2, or under 5 if that zero is sharp. The strongest peak of energy loss can lie far higher. Over 8 eV ε₁ often grazes zero, so the plasmon can be many eV wide, and another zero could have counted. Its energy hasn't been tested against measurement.", "The remaining notes are on the crystal's structure and ground state.", "r²SCAN puts the magnetic metals Cr, Fe and Co too low in energy beside many of their compounds, so one that has been made can seem unstable, most of all where that element is among its competing phases.", "r²SCAN can give a metal moments that are too large, or that the real one lacks, and can choose the wrong order."], "structure": {"cell": {"a": 3.551, "c": 3.873}, "sites": [["Fe", "2e", 0, 0.5, 0.5], ["Cu", "1a", 0, 0, 0], ["Ga", "1c", 0.5, 0.5, 0]], "relaxed_in": "r²SCAN", "starting_structure": "a calculated one from the Alexandria database"}, "values": {"unscreened_plasma_energy_of_free_electrons_eV": 6.06, "least_unscreened_plasma_energy_over_polarisations_eV": 5.86, "polarisation_of_plasmon_and_onset": "none, as they are those of the mean ε", "lowest_plasmon_eV": 17.05, "interband_onset_eV": null, "reflectance_percent": {"450 nm": 53, "550 nm": 56, "633 nm": 57, "650 nm": 57}, "permittivity_at_633_nm": {"ε1": -4.3, "ε2": 17}, "interband_ε2": {"0.5 eV": 43, "0.75 eV": 33, "1 eV": 28, "1.25 eV": 24, "1.5 eV": 19, "2 eV": 16, "3 eV": 9.5, "5 eV": 11}, "plasmonic_quality_−ε1/ε2_at_633_nm": 0.25, "colour_CIELAB": {"L*": 80, "a*": -2, "b*": 3, "C*": 3}, "sunlight_absorbed_by_an_opaque_piece_percent": 37, "daylight_through_a_10_nm_film_percent": 26, "width_of_hyperbolic_range_eV": 0.0, "absorption_of_a_small_sphere_in_water_um2_per_um3": {"400 to 700 nm": 20, "700 to 1350 nm": 5.5}, "mean_interband_ε2_from_800_to_2500_nm": 28}, "ground_state": {"method": "r²SCAN", "program": "dft", "energy_above_hull_meV_per_atom": 56, "magnetic_order": "ferromagnetic"}, "notes_on_the_results": {"notes": ["The free electrons' plasma energy is 6.06 eV (5.9 across c and 6.5 along c). The mean ε₁ first rises through zero at 3.48 eV, but with an ε₂ of 7.6 that is too damped to count as a plasmon. The lowest zero that is sharp, or has little loss, is the plasmon at 17.05 eV.", "Up to 8 eV, the mean ε₂ of the transitions between bands has a local peak of 11 at 4.9 eV. It is already over 1 at 0.3 eV, the lowest energy that is looked at, so no onset is given. A clear window, in which it stays under 1 just above the plasmon, is looked for only where the plasmon lies under 5 eV.", "At 633 nm, depending on the polarisation, it reflects 54% across c and 62% along c, a contrast of 8 points.", "Between 0.5 and 5 eV, a small sphere of it in water absorbs with its most prominent peak at 3.40 eV, where its cross-section for each volume is 42 μm² per μm³ and ε is −1.0 + 6.1i for the polarisation that absorbs most. The sphere's plasmon needs ε₁ near −3.5 and a small ε₂.", "From 5.76 eV to 6.23 eV, ε₁ is negative for one polarisation and positive for another, and that is the widest of several such stretches. But to count as hyperbolic it has to be larger in size than ε₂ in both, and no such range is 0.05 eV wide. Within that stretch it comes nearest at 5.96 eV, where ε is −2.0 + 7.1i across c and 0.89 + 6.8i along c."]}, "run_times": {"this_property": ["r²SCAN single point with independent-particle optics (4 atoms, 4,056 k-points, 2,028-point k-mesh for the optics, 63 bands, k·p interpolation between the k-points, spin-polarised): 92 s on 4 vCPUs (Intel Xeon)."]}}